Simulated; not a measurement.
{"material": "I4/mcm Fe₂B(101) on P6₃/mmc Zn(10-10)", "family": "joints between two conductors", "design": {"substrate": "Zn", "film": "Fe2B", "fit": 1}, "method": "One abrupt interface between two stoichiometric slabs in vacuum, at 0 K, with the film strained to the substrate. Indices are on the axes of each space group's standard setting. Each crystal was relaxed beforehand in r²SCAN+rVV10 in VASP. The learned potential PET-MAD ranked its faces and endings, and with D3 chose the arrangement, and but for magnetic metals and some other magnets set the film's thinning and inner displacements and each slab's far face, which DFT holds as they are. r²SCAN+rVV10 in our DFT code (PAW, 480 eV, dipole correction) relaxed up to 6 Å on each side of the interface, and the same atoms of each slab alone, for up to three pairs of endings. The values are those of the pair with the highest work of separation less the cost of its two cuts, which is the potential's less what the bare slabs gain in DFT.", "check_against_measurements": {"summary": "The works were compared with published values for 30 pairs. The 6 pairs of solid elements, whose values rest on estimated surface energies, were 0.27 J/m² off (root mean square), but the 24 of a metal on a carbide, nitride or boride, mostly measured as liquid drops and then raised by 28% (the median by which the solid metals' calculated surface energies exceed their liquids' measured surface tensions), were 1.3 J/m² too high on average, and their differences hardly beat predicting none (1.15 against 1.26 J/m²). The work functions of 41 faces, nearly all of elements, were 0.31 eV off, and 0.11 eV too low on average. Works between other compounds, and the distance, are unchecked. About a fifth of the library was added after this comparison: most of its magnets, ordered alloys and semimetals, every crystal of over 24 atoms, and those with Pr, Nd or a noble gas.", "properties": {"work of separation": {"bar": "missed, with an error in a change of 1.18 J/m², against a bar of 0.45 and 1.44 for predicting no change", "least_change_taken_as_resolved": "1.45 J/m²"}, "contact potential": {"bar": "missed, with an error in a change of 0.41 eV, against a bar of 0.30 and 0.82 for predicting no change", "least_change_taken_as_resolved": "0.45 eV"}}}, "warnings": ["Nothing tests how far the two crystals would react in time, or whether this interface could be grown. Other faces, endings or oxygen contents can give very different values."], "caution": "Some of these results are doubtful; see the notes after them.", "substrate": {"formula": "Zn", "space_group": "P6_3/mmc", "lattice_lengths_A": [2.628, 2.628, 4.727], "face": "(10-10)", "cells_in_the_ending": 1, "outer_planes_before_relaxing": "Zn, Zn at 0.8 Å, Zn at 2.3 Å", "bare_work_function_eV": 4.31}, "film": {"formula": "Fe2B", "space_group": "I4/mcm", "lattice_lengths_A": [5.081, 5.081, 4.226], "face": "(101)", "cells_in_the_ending": 1, "outer_planes_before_relaxing": "FeB, Fe at 0.5 Å, FeB at 1.8 Å, Fe at 2.2 Å", "on_the_relaxed_bare_face": "each element's outermost atom lies at a depth of 0.0 Å for Fe and 0.4 Å for B", "note": "The lattice lengths are the unstrained crystal's, and the bare levels the strained film's.", "bare_work_function_eV": 4.24}, "fit": "3 cells of Fe₂B(101) on 4 of Zn(10-10), with [010] along [1-210], in 49.7 Å² and 111 atoms; the film is strained by +3.4% and −4.6% in the plane and +0.7% along its normal", "values": {"work_of_separation_J_per_m2": 2.73, "shortest_distance_across_A": 2.21, "contact_potential_eV": -0.08}, "standard_errors": {}, "definitions": {"work_of_separation_J_per_m2": "The energy to part the interface into two relaxed slabs, with the film still strained.", "shortest_distance_across_A": "The shortest distance between an atom of the substrate and one of the film.", "contact_potential_eV": "The film's work function less the substrate's, on the bare faces that join."}, "search": ["the learned potential PET-MAD, with D3's dispersion, relaxed 32 placings, and has a work of separation of 3.77 J/m² for this one", "Zn ends, before relaxing and in one cell of its face, in Zn, Zn at 0.8 Å, Zn at 2.3 Å", "Fe₂B ends, before relaxing and in one cell of its face, in FeB, Fe at 0.5 Å, FeB at 1.8 Å, Fe at 2.2 Å", "the potential has no spin, and was given Cr in place of Fe", "in the search, ferromagnetic Fe₂B kept its bulk's structure throughout"], "other_endings": [], "bonding": "shortest distance across 2.21 Å (B–Zn, the film's atom first); contacts within 1.17 times their covalent radii and 0.7 Å of both atoms' shortest: B–Zn 6.0 per nm² at 2.21–2.30 Å, Fe–Zn 52.3 per nm² at 2.43–2.93 Å", "structure": {"cell_A": [[-5.256, 0.0, 0.0], [-2.628, -9.455, 0.0], [0.0, 0.0, 38.4]], "symbols": "Zn Zn Zn Zn Zn Zn Zn Zn Zn Zn Zn Zn Zn Zn Zn Zn Zn Zn Zn Zn Zn Zn Zn Zn Zn Zn Zn Zn Zn Zn Zn Zn Zn Zn Zn Zn Zn Zn Zn Zn Zn Zn Zn Zn Zn Zn Zn Zn Fe B Fe Fe B Fe Fe B Fe Fe B Fe Fe B Fe Fe B Fe Fe B Fe Fe B Fe Fe B Fe Fe B Fe Fe B Fe Fe B Fe Fe B Fe Fe B Fe Fe B Fe Fe B Fe Fe B Fe Fe B Fe Fe B Fe Fe B Fe Fe B Fe", "substrate_atoms": 48, "positions_from_the_learned_potential_A": [[-3.94, -1.19, 7.23], [-5.26, -3.55, 7.58], [-5.26, -1.17, 9.54], [-3.94, -3.54, 10.06], [-3.94, -1.18, 11.77], [-5.26, -3.55, 12.45], [-2.63, -1.18, 13.96], [-3.94, -3.57, 14.66], [-3.86, -1.6, 16.27], [-5.15, -3.69, 17.17], [-4.11, -2.37, 19.14], [-4.23, -4.85, 19.58], [-1.31, -1.19, 7.23], [-2.63, -3.55, 7.58], [-2.63, -1.17, 9.54], [-1.32, -3.54, 10.06], [-1.31, -1.18, 11.77], [-2.63, -3.55, 12.45], [-5.26, -1.18, 13.96], [-1.32, -3.52, 14.74], [-1.27, -1.42, 16.32], [-2.43, -3.49, 17.67], [-1.55, -1.77, 19.51], [-1.65, -5.42, 19.07], [-3.94, -5.91, 7.23], [-5.26, -8.27, 7.58], [-5.26, -5.9, 9.54], [-3.94, -8.27, 10.06], [-3.94, -5.91, 11.77], [-5.26, -8.27, 12.45], [-2.63, -5.91, 13.96], [-3.96, -8.32, 14.73], [-3.9, -5.68, 16.14], [-5.4, -8.82, 16.87], [-2.69, -7.68, 17.03], [-4.2, -8.66, 19.13], [-6.57, -5.91, 7.23], [-2.63, -8.27, 7.58], [-2.63, -5.9, 9.54], [-6.57, -8.27, 10.06], [-6.57, -5.91, 11.77], [-2.63, -8.27, 12.45], [-5.26, -5.91, 13.96], [-6.61, -8.19, 14.73], [-6.59, -5.64, 16.3], [-4.99, -0.42, 18.1], [-5.02, -6.64, 18.1], [-6.86, -7.99, 19.54], [-2.52, -1.28, 31.17], [-0.77, -0.02, 30.89], [-5.15, -1.9, 30.62], [-1.65, -3.15, 29.53], [-3.4, -8.18, 29.26], [-1.65, -0.61, 28.99], [-5.15, -1.86, 27.9], [-6.03, -3.74, 27.62], [-2.52, -8.78, 27.35], [-1.65, -0.57, 26.26], [-0.77, -2.46, 25.99], [-4.28, -1.19, 25.72], [-2.52, -8.74, 24.63], [-0.77, -1.17, 24.35], [-5.15, -3.05, 24.08], [-4.28, -1.14, 22.99], [-3.4, -9.33, 22.72], [-1.65, -1.76, 22.45], [-5.15, -3.01, 21.36], [-3.4, -8.04, 21.08], [-5.15, -0.47, 20.81], [-5.15, -4.44, 31.17], [-3.4, -3.17, 30.89], [-2.52, -5.05, 30.62], [-4.28, -6.3, 29.53], [-3.4, -1.88, 29.26], [-4.28, -3.77, 28.99], [-2.52, -5.01, 27.9], [-3.4, -6.9, 27.62], [-2.52, -2.48, 27.35], [-4.28, -3.72, 26.26], [-3.4, -5.61, 25.99], [-1.65, -4.34, 25.72], [-2.52, -2.43, 24.63], [-3.4, -4.32, 24.35], [-2.52, -6.2, 24.08], [-1.65, -4.3, 22.99], [-3.4, -3.03, 22.72], [-4.28, -4.91, 22.45], [-2.52, -6.16, 21.36], [-3.4, -1.74, 21.08], [-2.52, -3.63, 20.81], [-2.52, -7.59, 31.17], [-6.03, -6.32, 30.89], [-5.15, -8.21, 30.62], [-6.91, -9.45, 29.53], [-6.03, -5.03, 29.26], [-6.91, -6.92, 28.99], [-5.15, -8.16, 27.9], [-3.4, -0.59, 27.62], [-5.15, -5.63, 27.35], [-6.91, -6.87, 26.26], [-6.03, -8.76, 25.99], [-4.28, -7.49, 25.72], [-5.15, -5.58, 24.63], [-6.03, -7.47, 24.35], [-5.15, -9.35, 24.08], [-4.28, -7.45, 22.99], [-6.03, -6.18, 22.72], [-6.91, -8.07, 22.45], [-5.15, -9.31, 21.36], [-6.03, -4.89, 21.08], [-5.15, -6.78, 20.81]], "relaxed_positions_A": [[-3.94, -1.19, 7.23], [-5.26, -3.55, 7.58], [-5.26, -1.17, 9.54], [-3.94, -3.54, 10.06], [-3.94, -1.18, 11.77], [-5.26, -3.55, 12.45], [-2.63, -1.18, 13.96], [-3.95, -3.57, 14.68], [-3.88, -1.57, 16.23], [-5.18, -3.7, 17.29], [-3.98, -2.35, 19.18], [-4.18, -4.82, 19.63], [-1.31, -1.19, 7.23], [-2.63, -3.55, 7.58], [-2.63, -1.17, 9.54], [-1.32, -3.54, 10.06], [-1.31, -1.18, 11.77], [-2.63, -3.55, 12.45], [-5.26, -1.18, 13.96], [-1.32, -3.53, 14.75], [-1.26, -1.39, 16.28], [-2.5, -3.51, 17.44], [-1.48, -1.81, 19.49], [-1.56, -5.27, 19.09], [-3.94, -5.91, 7.23], [-5.26, -8.27, 7.58], [-5.26, -5.9, 9.54], [-3.94, -8.27, 10.06], [-3.94, -5.91, 11.77], [-5.26, -8.27, 12.45], [-2.63, -5.91, 13.96], [-3.95, -8.32, 14.76], [-3.88, -5.67, 16.13], [-5.4, -8.83, 16.94], [-2.68, -7.67, 17.09], [-4.1, -8.59, 19.18], [-6.57, -5.91, 7.23], [-2.63, -8.27, 7.58], [-2.63, -5.9, 9.54], [-6.57, -8.27, 10.06], [-6.57, -5.91, 11.77], [-2.63, -8.27, 12.45], [-5.26, -5.91, 13.96], [-6.59, -8.2, 14.75], [-6.56, -5.69, 16.27], [-5.01, -0.47, 18.09], [-5.01, -6.6, 18.1], [-6.78, -8.0, 19.52], [-2.55, -1.26, 31.12], [-0.8, 0.01, 30.85], [-5.18, -1.87, 30.58], [-1.68, -3.12, 29.49], [-3.43, -8.15, 29.22], [-1.68, -0.58, 28.95], [-5.18, -1.83, 27.85], [-6.06, -3.71, 27.58], [-2.55, -8.75, 27.31], [-1.68, -0.54, 26.22], [-0.8, -2.43, 25.95], [-4.3, -1.18, 25.69], [-2.55, -8.71, 24.58], [-0.79, -1.18, 24.36], [-5.16, -3.07, 24.04], [-4.34, -1.1, 23.01], [-3.43, -9.3, 22.64], [-1.64, -1.77, 22.42], [-5.17, -3.02, 21.31], [-3.44, -8.09, 21.24], [-5.09, -0.51, 20.79], [-5.18, -4.41, 31.12], [-3.43, -3.14, 30.85], [-2.55, -5.02, 30.58], [-4.31, -6.27, 29.49], [-3.43, -1.85, 29.22], [-4.31, -3.74, 28.95], [-2.55, -4.98, 27.85], [-3.43, -6.87, 27.58], [-2.55, -2.45, 27.31], [-4.31, -3.69, 26.22], [-3.43, -5.58, 25.95], [-1.68, -4.34, 25.69], [-2.54, -2.41, 24.6], [-3.42, -4.33, 24.34], [-2.53, -6.22, 24.03], [-1.7, -4.26, 23.02], [-3.43, -2.99, 22.69], [-4.26, -4.93, 22.39], [-2.53, -6.17, 21.25], [-3.43, -1.8, 21.26], [-2.46, -3.62, 20.86], [-2.55, -7.56, 31.12], [-6.06, -6.29, 30.85], [-5.18, -8.18, 30.58], [-6.94, -9.42, 29.49], [-6.06, -5.0, 29.22], [-6.94, -6.89, 28.95], [-5.18, -8.13, 27.85], [-3.43, -0.56, 27.58], [-5.18, -5.6, 27.31], [-6.94, -6.84, 26.22], [-6.06, -8.73, 25.95], [-4.3, -7.49, 25.69], [-5.17, -5.56, 24.59], [-6.05, -7.48, 24.34], [-5.16, -9.37, 24.03], [-4.33, -7.41, 23.0], [-6.06, -6.15, 22.66], [-6.89, -8.07, 22.38], [-5.18, -9.34, 21.28], [-6.06, -4.93, 21.24], [-5.1, -6.78, 20.8]], "largest_force_eV_per_A": 0.052}, "notes_on_the_results": {"warnings": ["The joined cell has rearranged, moving an atom of Zn in Zn by 2.3 Å, and another search could end elsewhere."]}, "run_times": ["structure search with the learned potential PET-MAD and D3 (111 atoms): 221 s on 16 vCPUs (AMD EPYC).", "r²SCAN+rVV10 relaxation of a slab in our DFT code, 3 runs (48 to 111 atoms): 53 to 865 s each on 16 vCPUs (AMD EPYC).", "r²SCAN+rVV10 single point of a slab in our DFT code (111 atoms): 305 s on 60 vCPUs (Intel Xeon).", "r²SCAN+rVV10 single point of a slab in our DFT code, 2 runs (48 to 63 atoms): 55 to 162 s each on 16 vCPUs (AMD EPYC)."]}